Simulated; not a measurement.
{"formula": "Sr2YAg5S6", "space_group": "C2/m", "property": "point defect", "of": {"defect": "Ag on Sr's site"}, "method": {"name": "r²SCAN supercell at one k-point, searched from several starting structures in PBEsol, corrected for its size, and set against HSE06's band edges", "program": "VASP 6.6.1, with our DFT code for the band edges and the permittivity, and pydefect 0.10.1 for the correction"}, "notes": ["Charges from +1 to −3 were calculated, in a supercell of 70 atoms whose images lie 11.2 Å apart. There, at one mean-value k-point, away from Γ, VASP relaxed 18 defect structures with PBEsol, and then, with r²SCAN, the best at each charge that the defect held. A relaxation stops, often at its first step in the second functional, once it is predicted to gain under 4 meV more in the first or 8 meV in the second, and that gain is counted. One that runs out of steps may have up to 50 meV left. The size correction (after Kumagai and Oba) uses a static permittivity of 13.9 to 15.1 by axis.", "Where Ag has a partly filled d or f shell, its levels are less sure, since r²SCAN misplaces such a shell.", "Only the nearest neighbours are listed, so longer bonds may be left out.", "The remaining notes are on the crystal's structure and ground state.", "r²SCAN puts Cu's and Ag's filled d levels too high, so such a compound's gap is typically 0.6 to 1.1 eV too narrow, and can close."], "caution": "Some of these results are doubtful; see the notes after them.", "values": {"host_band_gap_eV": 2.29, "stable_charges": [0, -1], "further_charges_may_be_stable": true, "transition_levels": [{"charges": "0/-1", "above_valence_band_eV": null, "below_conduction_band_eV": null}], "formation_energy_with_fermi_level_at_valence_band_top_eV": {"0": null, "-1": 1.48, "-3": 6.39}, "formation_energy_with_fermi_level_in_mid_gap_eV": 0.33, "growth_for_these_energies": {"favours_the_defect": "most", "chemical_potentials_from_elements_at_0_K_eV": {"Ag": -0.17, "Sr": -4.93}, "in_equilibrium_with": ["solid Ag₂S from the Materials Project", "solid SrY₂S₄ from the Materials Project", "solid AgS₂ (structure by analogy)"]}, "opposite_growth": {"chemical_potentials_from_elements_at_0_K_eV": {"Ag": 0.0, "Sr": -4.53}, "in_equilibrium_with": ["elemental Ag", "solid SrS from the Materials Project", "solid SrY₂S₄ from the Materials Project"], "adds_to_formation_energy_eV": 0.23}}, "structure": {"cell": {"a": 13.724, "b": 4.048, "c": 11.226, "beta": 96.6}, "sites": [["Ag", "2a", 0, 0, 0], ["Ag", "4i", 0.0122, 0, 0.2509], ["Ag", "4i", 0.3479, 0, 0.0415], ["Sr", "4i", 0.2568, 0, 0.6953], ["Y", "2d", 0, 0.5, 0.5], ["S", "4i", 0.1289, 0, 0.4504], ["S", "4i", 0.1579, 0, 0.1135], ["S", "4i", 0.3998, 0, 0.271]], "relaxed_in": "r²SCAN", "starting_structure": "a calculated one, made by putting other elements into a structure from the Materials Project or the Crystallography Open Database and relaxing it with the learned potential PET-OMat"}, "ground_state": {"method": "r²SCAN", "program": "our DFT code", "energy_above_hull_meV_per_atom": 0, "magnetic_order": "none"}, "notes_on_the_results": {"notes": ["Aligned by the mean electrostatic potential, HSE06's valence-band top lies 0.48 eV below r²SCAN's, and its conduction-band bottom 0.14 eV above r²SCAN's, whose gap is 1.67 eV with the supercell's settings. Unless it is said below, a deep level stays put while those edges move, so its depth changes by that edge's shift.", "The level (0/−1) isn't settled: at a charge of 0, the search for a trapped hole found only one that has at most a quarter of its orbital on any one atom, and whose depth this method can't give. It isn't known whether the defect can turn positive.", "At a charge of −1, it has 4 S at 2.71 Å and 3 Ag at 2.98 to 3.04 Å, where Sr had 7 S at 3.01 to 3.13 Å (of which 3 S are now 4.06 to 4.31 Å away), and lies 1.3 Å off the site.", "At a charge of −3 it or the atoms near it can rearrange, but the best such structure that was found misses being stable by 0.33 eV where it comes nearest: it has 4 S at 2.47 to 3.08 Å, where Sr had 7 S at 3.01 to 3.13 Å (of which 3 S are now 3.64 to 4.20 Å away), and lies 1.0 Å off the site, and one Ag atom has moved 0.9 Å towards the defect's site.", "These further numbers aren't settled. At a charge of 0 the search for a trapped hole found one that is bound by 0.14 eV, but only 23% of it lies on its leading atom. The distortion that traps the hole costs 0.44 eV, so that its light would peak at 1.71 eV.", "These numbers aren't settled, and are only for information. With the Fermi level at the valence-band top, the formation energy came out at 1.42 eV or less at a charge of 0. A bound isn't a run's energy, but that of the next charge with a weakly bound carrier added.", "With the Fermi level less than 0.81 eV below the conduction-band bottom its energy is below zero, so it would form until it had pushed the Fermi level back."], "on_the_method": {"known_error": "This sort of defect wasn't checked systematically, but donors' levels deeper than 0.1 eV were 0.4 eV from measured ones on average, and anion vacancies' 0.6 eV; formation energies were 0.5 eV off for Schottky and Frenkel pairs, nearly all in halides, and a like calculation of neutral oxygen vacancies was 0.8 eV off."}}, "run_times": {"this_property": ["Our DFT code, r²SCAN single point (14 atoms, 36 k-points): 16 s on 4 vCPUs (Intel Xeon Platinum 8488C).", "Our DFT code, HSE06 single point with band energies (14 atoms, 36 k-points, bands at 2 k-points): 69 s on 16 vCPUs (AMD EPYC).", "Our DFT code, r²SCAN single point with band energies (14 atoms, 96 k-points, bands at 4 k-points): 42 s on 4 vCPUs (Intel Xeon).", "Our DFT code, r²SCAN DFPT Γ-point phonons, permittivity and Born charges with their ground state (14 atoms, 60 k-points, further k-points of its own for the field's response): 82 s on 16 vCPUs (AMD EPYC).", "pydefect, finite-size charge corrections, 20 runs: 2 to 3 s each on 4 vCPUs (AMD EPYC), summing to 48 s.", "Its runs, timed or not, include those on the perfect crystal, and any on an element, but not those behind its hull of competing phases."]}}